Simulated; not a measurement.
{"formula": "InVO4", "space_group": "Cmcm", "property": "cell", "units": {"volume": "Å³ per atom", "a": "Å", "b": "Å", "c": "Å"}, "notes": ["The measured volume is a single paper's, mostly at room temperature, and other papers' can differ from it by 1 or 2%.", "A calculated cell leaves out zero-point and thermal expansion, unless its method names them.", "The starting structure is a measured one from the Crystallography Open Database, with 12 atoms in the primitive cell.", "The ground states with a U are in PBE+U (U = 2.4 eV on V).", "A method without structure_from relaxed the crystal itself. Its time sums all of its runs on this crystal, with any search of magnetic orders. A method with structure_from starts from that ground state, whose runs its time leaves out, and so does one with relaxed_again_from, which then relaxes the crystal by its own method. Runs on elements and free atoms, which many crystals share, are mostly left out too. Machines differ, so like runs' times can differ severalfold. K-points are counted before symmetry."], "calculated": {"the local density approximation": [{"method": "LDA", "program": "our DFT code", "values": {"volume": 13.08, "a": 5.688, "b": 8.412, "c": 6.563}, "vCPU_hours": 0.096, "longest_run": "Our DFT code, LDA relaxation (12 atoms, 60 k-points, 6 steps): 40 s on 4 vCPUs (Intel Xeon)"}], "GGAs": [{"method": "AM05", "program": "VASP 6.6.1", "values": {"volume": 13.72, "a": 5.738, "b": 8.611, "c": 6.665}}, {"method": "BLYP", "program": "our DFT code", "values": {"volume": 14.65, "a": 5.832, "b": 8.827, "c": 6.828}, "vCPU_hours": 0.088, "longest_run": "Our DFT code, BLYP relaxation (12 atoms, 60 k-points, 7 steps): 29 s on 4 vCPUs (Intel Xeon)"}, {"method": "PBE", "program": "VASP 6.6.1", "values": {"volume": 14.14, "a": 5.791, "b": 8.697, "c": 6.738}}, {"method": "PBE", "program": "our DFT code", "values": {"volume": 14.15, "a": 5.79, "b": 8.702, "c": 6.741}, "vCPU_hours": 0.079, "longest_run": "Our DFT code, PBE relaxation (12 atoms, 60 k-points, 7 steps): 29 s on 4 vCPUs (Intel Xeon)"}, {"method": "PBEsol", "program": "our DFT code", "values": {"volume": 13.57, "a": 5.736, "b": 8.55, "c": 6.642}, "vCPU_hours": 0.1, "longest_run": "Our DFT code, PBEsol relaxation (12 atoms, 60 k-points, 6 steps): 41 s on 4 vCPUs (Intel Xeon)"}, {"method": "PBEsol", "program": "VASP 6.6.1", "values": {"volume": 13.57, "a": 5.735, "b": 8.549, "c": 6.641}}, {"method": "revPBE", "program": "our DFT code", "values": {"volume": 14.53, "a": 5.825, "b": 8.803, "c": 6.801}, "vCPU_hours": 0.082, "longest_run": "Our DFT code, revPBE relaxation (12 atoms, 60 k-points, 8 steps): 32 s on 4 vCPUs (Intel Xeon)"}, {"method": "RPBE", "program": "our DFT code", "values": {"volume": 14.65, "a": 5.837, "b": 8.833, "c": 6.822}, "vCPU_hours": 0.12, "longest_run": "Our DFT code, RPBE relaxation (12 atoms, 60 k-points, 7 steps): 51 s on 4 vCPUs (Intel Xeon)"}, {"method": "PBEsol, at 300 K with vibrations, on the crystal relaxed again in that", "program": "Our DFT code; the learned potential PET-OMAD; the learned potential PET-MAD; the learned potential PET-OMat", "relaxed_again_from": "r²SCAN", "calculation": "quasi-harmonic phonons", "notes": ["Learned potentials only chose its wavevectors and screened its stability."], "values": {"volume": 13.68}, "details": {"volume": "and 13.57 without them"}, "vCPU_hours": 4.7, "longest_run": "Our DFT code, PBEsol single point (24 atoms, 54 k-points): 41 s on 4 vCPUs (Intel Xeon)"}], "GGAs with dispersion forces": [{"method": "BEEF-vdW", "program": "VASP 6.6.1", "values": {"volume": 14.27, "a": 5.826, "b": 8.705, "c": 6.753}}, {"method": "optB86b-vdW", "program": "VASP 6.6.1", "values": {"volume": 13.64, "a": 5.782, "b": 8.511, "c": 6.65}}, {"method": "optB88-vdW", "program": "VASP 6.6.1", "values": {"volume": 13.76, "a": 5.794, "b": 8.542, "c": 6.675}}, {"method": "PBE+D3", "program": "our DFT code", "values": {"volume": 13.75, "a": 5.782, "b": 8.551, "c": 6.674}, "vCPU_hours": 0.073, "longest_run": "Our DFT code, PBE+D3 relaxation (12 atoms, 60 k-points, 7 steps): 28 s on 4 vCPUs (Intel Xeon)"}, {"method": "rev-vdW-DF2", "program": "VASP 6.6.1", "values": {"volume": 13.71, "a": 5.781, "b": 8.54, "c": 6.665}}, {"method": "revPBE+D3", "program": "our DFT code", "values": {"volume": 13.71, "a": 5.804, "b": 8.505, "c": 6.664}, "vCPU_hours": 0.057, "longest_run": "Our DFT code, revPBE+D3 relaxation (12 atoms, 60 k-points, 7 steps): 14 s on 4 vCPUs (AMD EPYC)"}, {"method": "rVV10", "program": "VASP 6.6.1", "values": {"volume": 14.0, "a": 5.823, "b": 8.588, "c": 6.72}}, {"method": "vdW-DF-cx", "program": "VASP 6.6.1", "values": {"volume": 13.54, "a": 5.768, "b": 8.497, "c": 6.63}}, {"method": "vdW-DF2", "program": "VASP 6.6.1", "values": {"volume": 14.65, "a": 5.881, "b": 8.762, "c": 6.825}}, {"method": "vdW-DF3-opt2", "program": "VASP 6.6.1", "values": {"volume": 13.63, "a": 5.774, "b": 8.517, "c": 6.653}}], "meta-GGAs": [{"method": "LAK", "program": "VASP 6.6.1", "values": {"volume": 13.81, "a": 5.776, "b": 8.566, "c": 6.701}}, {"method": "MS2", "program": "VASP 6.6.1", "values": {"volume": 13.58, "a": 5.741, "b": 8.545, "c": 6.641}}, {"method": "revTPSS", "program": "VASP 6.6.1", "values": {"volume": 13.8, "a": 5.771, "b": 8.595, "c": 6.68}}, {"method": "r²SCAN", "program": "our DFT code", "values": {"volume": 13.56, "a": 5.745, "b": 8.523, "c": 6.645}, "vCPU_hours": 0.057, "longest_run": "Our DFT code, r²SCAN single point with band energies (12 atoms, 60 k-points, bands at 79 k-points): 14 s on 4 vCPUs (Intel Xeon Platinum 8375C)"}, {"method": "r²SCAN", "program": "VASP 6.6.1", "values": {"volume": 13.56, "a": 5.743, "b": 8.528, "c": 6.644}}, {"method": "r²SCAN", "program": "ABINIT 10.8.3", "values": {"volume": 13.58, "a": 5.753, "b": 8.529, "c": 6.644}}, {"method": "r²SCAN+D3", "program": "our DFT code", "values": {"volume": 13.39, "a": 5.741, "b": 8.46, "c": 6.617}, "vCPU_hours": 0.12, "longest_run": "Our DFT code, r²SCAN+D3 single point (12 atoms, 60 k-points, spin-polarised): 26 s on 4 vCPUs (Intel Xeon)"}, {"method": "r²SCAN+D4", "program": "our DFT code", "values": {"volume": 13.41, "a": 5.741, "b": 8.469, "c": 6.621}, "vCPU_hours": 0.16, "longest_run": "Our DFT code, r²SCAN+D4 relaxation (12 atoms, 60 k-points, 8 steps): 49 s on 4 vCPUs (Intel Xeon)"}, {"method": "r²SCAN+rVV10", "program": "our DFT code", "values": {"volume": 13.34, "a": 5.743, "b": 8.435, "c": 6.609}, "vCPU_hours": 0.17, "longest_run": "Our DFT code, r²SCAN+rVV10 single point (12 atoms, 60 k-points, spin-polarised): 58 s on 4 vCPUs (Intel Xeon)"}, {"method": "SCAN", "program": "VASP 6.6.1", "values": {"volume": 13.45, "a": 5.734, "b": 8.494, "c": 6.628}}, {"method": "r²SCAN, at 300 K with vibrations", "program": "Our DFT code; the learned potential PET-OMAD; the learned potential PET-MAD; the learned potential PET-OMat", "structure_from": "r²SCAN", "calculation": "quasi-harmonic phonons", "notes": ["Learned potentials only chose its wavevectors and screened its stability."], "values": {"volume": 13.67}, "details": {"volume": "and 13.56 without them"}, "vCPU_hours": 8.8, "longest_run": "Our DFT code, r²SCAN single point (24 atoms, 36 k-points): 1.8 min on 4 vCPUs (Intel Xeon)"}], "functionals with a Hubbard U": [{"method": "PBE+U", "program": "our DFT code", "values": {"volume": 14.17, "a": 5.795, "b": 8.703, "c": 6.74}, "vCPU_hours": 0.17, "longest_run": "Our DFT code, PBE+U relaxation (12 atoms, 60 k-points, 7 steps): 63 s on 4 vCPUs (Intel Xeon)"}], "hybrid functionals": [{"method": "B3LYP", "program": "our DFT code", "values": {"volume": 14.05, "a": 5.759, "b": 8.695, "c": 6.734}, "vCPU_hours": 0.28, "longest_run": "Our DFT code, B3LYP relaxation (12 atoms, 3×3×3 k-mesh, 6 steps): 32 s on 16 vCPUs (AMD EPYC)"}, {"method": "HSE06", "program": "our DFT code", "values": {"volume": 13.62, "a": 5.719, "b": 8.581, "c": 6.66}, "vCPU_hours": 0.27, "longest_run": "Our DFT code, r²SCAN single point with band energies (12 atoms, 60 k-points, bands at 80 k-points): 42 s on 4 vCPUs (Intel Xeon)"}, {"method": "HSE06+D3", "program": "our DFT code", "values": {"volume": 13.2, "a": 5.709, "b": 8.416, "c": 6.592}, "vCPU_hours": 0.5, "longest_run": "Our DFT code, r²SCAN+rVV10 single point (12 atoms, 60 k-points, spin-polarised): 58 s on 4 vCPUs (Intel Xeon)"}, {"method": "HSEsol", "program": "our DFT code", "values": {"volume": 13.23, "a": 5.681, "b": 8.475, "c": 6.597}, "vCPU_hours": 0.76, "longest_run": "Our DFT code, HSEsol relaxation (12 atoms, 3×3×3 k-mesh, 5 steps): 2.1 min on 16 vCPUs (AMD EPYC)"}, {"method": "PBE0", "program": "our DFT code", "values": {"volume": 13.6, "a": 5.718, "b": 8.575, "c": 6.657}, "vCPU_hours": 0.24, "longest_run": "Our DFT code, PBE0 relaxation (12 atoms, 3×3×3 k-mesh, 7 steps): 20 s on 16 vCPUs (AMD EPYC)"}, {"method": "r²SCAN0", "program": "our DFT code", "values": {"volume": 13.29, "a": 5.699, "b": 8.478, "c": 6.604}, "vCPU_hours": 0.31, "longest_run": "Our DFT code, r²SCAN single point with band energies (12 atoms, 60 k-points, bands at 79 k-points): 41 s on 4 vCPUs (Intel Xeon)"}, {"method": "r²SCANh", "program": "our DFT code", "values": {"volume": 13.44, "a": 5.726, "b": 8.504, "c": 6.623}, "vCPU_hours": 0.27, "longest_run": "Our DFT code, r²SCANh relaxation (12 atoms, 3×3×3 k-mesh, 6 steps): 30 s on 16 vCPUs (AMD EPYC)"}]}, "without_a_value": [{"methods": ["r²SCAN-L in VASP"], "why": "Our set-up doesn't run it."}, {"methods": ["OFR2 in VASP"], "why": "Our set-up doesn't run it."}, {"methods": ["AFQMC on the volume, on r²SCAN in our DFT code"], "why": "It ran, and gave no value of this that we count. Its report says: Volume by AFQMC: no value, since the walk, which has no constraint, lost its mean phase in this supercell, so that its energy may be off by more than its error."}]}